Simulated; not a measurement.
{"formula": "MgSe2", "space_group": "Pa-3", "property": "point defect", "of": {"defect": "N on Se's site"}, "method": {"name": "HSE06 supercell at one k-point, with the atoms held where r²SCAN left them after a search in PBEsol, and corrected for its size", "program": "VASP 6.6.1, with our DFT code for the band gap and the permittivities, and pydefect 0.10.1 for the correction", "known_error": "Only two deep acceptors' levels were checked, which were 0.06 and 0.13 eV deeper than measured; it binds localised holes less deeply than our study in r²SCAN, by up to 2 eV in the widest gaps."}, "notes": ["Charges from +1 to −1 were calculated, in a supercell of 48 atoms whose images lie 11.2 Å apart. There, at one mean-value k-point, away from Γ, VASP relaxed ten defect structures with PBEsol, and then, with r²SCAN, the best at each charge that the defect held. A relaxation stops, often at its first step in the second functional, once it is predicted to gain under 4 meV more in the first or 8 meV in the second, and that gain is counted. One that runs out of steps may have up to 50 meV left. The size correction (after Kumagai and Oba) uses a static permittivity of 10.1.", "Only the nearest neighbours are listed, so longer bonds may be left out.", "The remaining notes are on the crystal's structure and ground state.", "The gap in r²SCAN is typically 20 to 30% too narrow, by our tests."], "caution": "Some of these results are doubtful; see the notes after them.", "structure": {"cell": {"a": 6.473}, "sites": [["Mg", "4a", 0, 0, 0], ["Se", "8c", 0.394, 0.394, 0.394]], "relaxed_in": "r²SCAN", "starting_structure": "a calculated one from the Materials Project"}, "values": {"host_band_gap_eV": 2.64, "stable_charges": [1, 0, -1], "further_charges_may_be_stable": true, "transition_levels": [{"charges": "+1/0", "above_valence_band_eV": 0.15, "below_conduction_band_eV": 2.49}, {"charges": "0/-1", "above_valence_band_eV": 0.52, "below_conduction_band_eV": 2.12}]}, "ground_state": {"method": "r²SCAN", "program": "our DFT code", "energy_above_hull_meV_per_atom": 0, "magnetic_order": "none"}, "notes_on_the_results": {"notes": ["VASP then ran HSE06 on three of the defect's structures and on the perfect cell, with the atoms held. Those are the states that were stable in r²SCAN or might become so, and the hybrid hasn't tested any other charge. The valence-band top is the perfect cell's highest level, moved by r²SCAN's step from its k-point to the true top, and the gap of 2.6 eV is HSE06's by our DFT code.", "As the Fermi level rises through the gap, the defect's charge goes from +1 to 0, then −1. (+1/0) lies 0.15 eV above the valence-band top and 2.49 eV below the conduction-band bottom. (0/−1) lies 0.52 eV above the valence-band top and 2.12 eV below the conduction-band bottom.", "Counting from the valence-band top, the study from r²SCAN's energies, in the same gap, has (0/−1) at 0.69 eV. That study's energy at a charge of 0 isn't plain r²SCAN's, whose self-interaction tends to spread a carrier. The trapped hole's energy is taken from its orbital, as calculated in the same structure without that carrier.", "At a charge of −1, it has 1 Se at 1.94 Å and 3 Mg at 2.11 Å, where Se had 1 Se at 2.38 Å and 3 Mg at 2.73 Å. At a charge of 0, with one unpaired electron and 73% of the atoms' spin on one N and one Se, it has 1 Se at 1.84 Å and 3 Mg at 2.20 to 2.27 Å, where Se had 1 Se at 2.38 Å and 3 Mg at 2.73 Å. At a charge of +1, it has 2 Se at 1.84 to 1.92 Å and 1 Mg at 2.05 Å, where Se had 1 Se at 2.38 Å and 3 Mg at 2.73 Å (of which 2 Mg are now 3.47 to 4.69 Å away), and lies 1.9 Å off the site, and one Se atom has moved 0.7 Å towards the defect's site.", "With self-interaction taken out, the study in r²SCAN traps a hole 0.69 eV from the valence-band top, at a charge of 0. Methods can differ by half an eV or more on such a carrier, even on one structure.", "No starting structure put a second hole into the first one's distortion, so a state with two may lie lower than any here, which would deepen its level or add one.", "HSE06 often makes so wide a gap too narrow, by a few tenths of an eV or, in the widest, by over 2 eV, so levels may lie further from one edge or both than is given, and one just inside the true gap may be missed."]}, "run_times": {"this_property": ["Our DFT code, r²SCAN single point (12 atoms, 32 k-points): 5 s on 4 vCPUs (AMD EPYC).", "Our DFT code, HSE06 single point with band energies (12 atoms, 32 k-points, bands at 2 k-points): 33 s on 16 vCPUs (AMD EPYC).", "Our DFT code, r²SCAN single point with band energies (12 atoms, 5×5×5 k-mesh, bands at 4 k-points): 9 s on 4 vCPUs (AMD EPYC).", "Our DFT code, r²SCAN DFPT Γ-point phonons, permittivity and Born charges with their ground state (12 atoms, 54 k-points, further k-points of its own for the field's response): 22 s on 16 vCPUs (AMD EPYC).", "pydefect, finite-size charge corrections, 14 runs: 1 to 3 s each on 4 vCPUs (AMD EPYC), summing to 28 s.", "Its runs, timed or not, include those on the perfect crystal, and the semilocal search for the defect's structures."]}}